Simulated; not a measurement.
{"formula": "Ca3Co3(AsO4)4", "space_group": "P2_1/c", "property": "orbital make-up of the electronic states", "method": {"name": "r²SCAN+U (U = 2.3 eV on Co), with Löwdin's projections of the states", "program": "our DFT code", "known_error": "In our tests on eleven compounds of Cr to Ni, VASP's U, which acts on other orbitals than our DFT code's, gave the d states 1 to 9 points more of the valence edge, in one made the lowest empty state another band's, and moved the d states' centre up by up to 0.4 eV and the anion's p down by up to 0.6 in the five where those were compared, while another choice of orbitals often changes a share by 10 to 60% of itself."}, "notes": ["Our DFT code projects the states on free atoms' orbitals, made orthogonal by Löwdin's method, and our own script averages over energy, so counts and shares are approximate.", "A shell's centre is the mean energy of the middle 80% of its filled states, over all its element's atoms, and its marks are the means around their 10% and 90% points. Its count includes its share of the bonds, so a formally empty shell has one too.", "What a shell has below the lowest energy that is counted, as in the 2s bands of N, O and F, is left out, so its count can be short.", "Energies are from the valence-band top, and states are counted down to −12 eV, or −17 for As 4s. A shell may have gaps between its marks, so its centre is a mean and needn't be a level. Weight in a distant band can pull a mark far out, and the centre too.", "The U lowers the filled states of the shell that it acts on and raises the empty ones, so these figures depend on its size.", "The shares of the highest filled and the lowest empty state are means over any states that are degenerate with them. Those within 0.3 eV can differ, since a flatter band nearby can outweigh that state.", "The rest of the states lies in shells that aren't named, such as most elements' outer s, or in no orbital, as between the atoms. Most metals' empty p shells aren't projected on, so their neighbours' counts and shares take in part of that weight.", "The empty d shell of Ca is projected on for the shares, and not for the counts.", "The d shell of Ca is wide enough to take in part of the neighbours' states, so its weight in the filled states can be too high.", "The remaining notes are on the crystal's structure and ground state.", "In our tests on oxides, the gap in r²SCAN with a U missed measured ones by 0.5 eV on average, and was about as often too wide as too narrow.", "r²SCAN+U can choose the wrong magnetic order, or give one to a crystal that really has none."], "caution": "The crystal's structure or ground state is in some doubt; see the notes after the results.", "structure": {"cell": {"a": 9.024, "b": 5.066, "c": 17.143, "beta": 116.88}, "sites": [["Ca", "2a", 0, 0, 0], ["Ca", "4e", 0.3135, 0.0379, 0.2699], ["Co", "2d", 0.5, 0, 0.5], ["Co", "4e", 0.1966, 0.5216, 0.3745], ["As", "4e", 0.038, 0.5166, 0.1548], ["As", "4e", 0.4352, 0.5128, 0.5957], ["O", "4e", 0.0289, 0.6478, 0.6417], ["O", "4e", 0.0998, 0.1385, 0.5897], ["O", "4e", 0.149, 0.584, 0.8539], ["O", "4e", 0.1876, 0.0452, 0.7584], ["O", "4e", 0.2548, 0.5635, 0.5068], ["O", "4e", 0.417, 0.1972, 0.9178], ["O", "4e", 0.4365, 0.6224, 0.6876], ["O", "4e", 0.4937, 0.6988, 0.8964]], "relaxed_in": "r²SCAN+U (U = 2.3 eV on Co)", "starting_structure": "a calculated one from the Materials Project"}, "values": {"filled_shells": {"Co 3d": {"electrons_per_atom": 7.2, "centre_eV": -2.57, "lower_mark_eV": -5.2, "upper_mark_eV": -0.3}, "As 4s": {"electrons_per_atom": 0.5, "centre_eV": -8.78, "lower_mark_eV": -9.1, "upper_mark_eV": -7.4}, "As 4p": {"electrons_per_atom": 1.2, "centre_eV": -5.12, "lower_mark_eV": -6.1, "upper_mark_eV": -2.7}, "O 2p": {"electrons_per_atom": 5.1, "centre_eV": -2.95, "lower_mark_eV": -6.2, "upper_mark_eV": -1.0}}, "shares_within_0.3_eV_of_the_valence_band_top_percent": {"Co 3d": 57, "O 2p": 40, "Ca 3d": 1, "the rest": 2}, "shares_within_0.3_eV_of_the_conduction_band_bottom_percent": {"Co 3d": 84, "O 2p": 5, "As 4s": 1, "the rest": 9}, "shares_of_the_highest_filled_state_percent": {"Co 3d": 57, "O 2p": 40, "the rest": 2}, "shares_of_the_lowest_empty_state_percent": {"Co 3d": 52, "O 2p": 7, "As 4s": 5, "the rest": 35}}, "ground_state": {"method": "r²SCAN+U", "program": "our DFT code", "energy_above_hull_meV_per_atom": 13, "magnetic_order": "antiferromagnetic"}, "notes_on_the_results": {"notes": ["The remaining notes are on the crystal's structure and ground state.", "The electrons with a U may settle in several states, and this is the lowest that a search found in this cell."]}, "run_times": {"this_property": ["Our DFT code, r²SCAN+U single point with density of states, 2 runs (104 atoms, 3×3×3 k-mesh, 168-point k-mesh for the density of states, spin-polarised): 81 min to 1.9 h each on 16 vCPUs.", "Of these, the runs added for the analysis of the shells (methods run: r²SCAN+U) used 21 vCPU-hours.", "Of these, the runs added for the analysis of the band edges (methods run: r²SCAN+U) used 31 vCPU-hours.", "A calculation may also rest on runs that weren't added for it."]}}